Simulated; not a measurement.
{"material": "amorphous Si₄₁N₃₀C₂₉ at 2.625 g/cm³", "family": "covalent amorphous films", "design": {"base": "Si", "second": "C", "second_percent": 29, "third": "N", "third_percent": 30, "fourth": null, "fourth_percent": 0, "packing": 91}, "nominal_atomic_percent": {"C": 29.0, "N": 30.0, "Si": 41.0}, "method": "One cell of this glass, which learned potentials quenched from the melt and DFT then relaxed. One cell's values scatter about the glass's. Springs hindered gas molecules from forming while it was hot, and where there is Si they also hinder any O from bonding to C or H. The density is an input. So fast a quench leaves far more dangling bonds than a real film has, and the composition may really crystallise or unmix. VASP then calculated the cells in r²SCAN+rVV10 at one k-point, without spin. A cell counts as relaxed if no force is over 0.15 eV/Å. A learned potential proposes how the ions follow a strain or a field, and directions in which it slides are pinned. That can leave one cell's modulus a fifth too high. The moduli are Voigt's averages, an upper bound. Neighbours are counted within 0.4 Å of the sum of their covalent radii but not across four-membered rings, and their means are over the atoms other than hydrogen. The mean bond length averages each kind of bond's median, and leaves out bonds to hydrogen. The formation energy is from the elements' crystals and molecules, whose runs had their own cutoff and k-meshes, with no correction. The electrons' responses are plain r²SCAN's. The spectrum is of independent electrons on a finer mesh, with the empty bands raised by HSE06's shift. The index is at 633 nm, from ε∞ in a finite field, with that spectrum's dispersion. A defect's absorption can pull a cell's index below √ε∞.", "check_against_measurements": {"summary": "Against measurements on deposited films, at their measured densities, this method's mean error, and its root-mean-square error in a change, were: Young's modulus 15% high and 31% (9 cases, and 4 with no value); index 31% high and 76% (10 cases, and 7 with no value); dielectric constant κ 4% low and 23% (13 cases, and 1 with no value). Over amorphous materials of all sorts, they were 1% high and 2% for 50 bond lengths, and 1% high and 13% for 53 coordination numbers. The index did no better than predicting no change. No formation energy or thermal conductivity was compared.", "properties": {"Young's modulus": {"bar": "missed, with an error in a change of 31%, against a bar of 22% and 143% for predicting no change", "least_change_taken_as_resolved": "37%"}, "dielectric constant κ": {"bar": "missed, with an error in a change of 23%, against a bar of 15% and 40% for predicting no change", "least_change_taken_as_resolved": "27%"}, "mean bond length": {"bar": "missed, with an error in a change of 2.7% among films, against a bar of 2% and 22% for predicting no change", "least_change_taken_as_resolved": "4%"}, "mean coordination number": {"bar": "missed, with an error in a change of 13% (15% among films), against a bar of 10% and 69% for predicting no change", "least_change_taken_as_resolved": "17%"}}, "failed": {"refractive index": "an error in a change of 76%, against a bar of 3.5% and 18% for predicting no change"}}, "atoms_in_the_cell": {"C": 29, "N": 30, "Si": 41}, "density_g_per_cm3": 2.625, "youngs_modulus_gpa": 223.438, "mean_coordination": 3.44, "mean_bond_length_angstrom": 1.807, "formation_energy_ev_per_atom": -0.28, "pressure_gpa": -7.936, "bulk_modulus_gpa": 138.539, "shear_modulus_gpa": 90.74, "hse06_gap_between_levels_at_gamma_ev": 0.285, "failures": ["It gave no response to a field. Its gap in r²SCAN is under 0.25 eV, which is too narrow for a finite field."], "structure_from_the_learned_potential": {"cubic_cell_side_angstrom": 10.669, "positions_angstrom": {"C": [[7.921, 10.471, 1.398], [8.759, 8.635, 5.254], [5.399, 5.141, 6.72], [7.518, 3.373, 8.979], [1.14, 10.088, 7.214], [2.781, 0.925, 4.694], [3.843, 9.467, 8.312], [4.168, 10.012, 7.039], [10.202, 6.169, 0.595], [0.125, 10.08, 6.17], [6.507, 4.244, 6.757], [1.875, 6.469, 10.133], [8.137, 10.427, 2.934], [1.419, 3.422, 2.109], [8.759, 5.731, 0.242], [3.562, 6.975, 7.78], [9.741, 9.329, 5.769], [10.082, 6.317, 7.578], [3.462, 8.197, 8.641], [4.896, 4.803, 10.278], [3.908, 4.101, 4.957], [2.234, 9.816, 10.491], [4.315, 5.155, 5.827], [8.931, 6.806, 7.815], [1.63, 4.44, 2.979], [7.079, 4.023, 7.962], [0.685, 6.216, 10.604], [6.286, 7.366, 9.116], [3.892, 4.217, 9.568]], "N": [[8.211, 8.788, 9.926], [8.161, 4.829, 3.329], [1.653, 4.492, 7.823], [5.264, 0.316, 2.573], [10.255, 0.01, 9.766], [0.367, 0.792, 1.815], [0.006, 2.298, 7.969], [6.243, 7.666, 6.25], [1.543, 6.089, 5.53], [10.028, 4.198, 5.899], [4.395, 7.674, 0.734], [6.825, 10.669, 8.018], [2.522, 9.54, 2.593], [8.687, 7.432, 2.543], [6.121, 8.094, 3.436], [5.351, 1.839, 6.222], [6.074, 10.203, 5.094], [7.168, 3.44, 1.266], [8.201, 1.983, 6.531], [9.368, 2.391, 2.759], [0.999, 7.301, 3.094], [5.489, 10.215, 10.377], [10.519, 9.004, 1.211], [2.696, 1.984, 6.978], [4.287, 3.708, 2.14], [3.697, 6.473, 3.002], [6.186, 6.019, 1.523], [6.916, 2.28, 4.031], [9.741, 2.731, 0.009], [3.569, 8.122, 4.936]], "Si": [[2.624, 7.957, 3.393], [5.617, 4.235, 1.187], [1.683, 2.763, 8.1], [0.573, 5.225, 6.702], [3.732, 2.388, 5.625], [6.779, 2.673, 5.737], [3.166, 6.699, 5.949], [9.231, 9.769, 0.268], [10.35, 7.491, 1.942], [3.452, 4.743, 3.299], [2.945, 8.022, 10.395], [3.422, 0.42, 2.982], [5.095, 7.179, 2.32], [1.261, 10.024, 1.398], [9.801, 1.608, 9.293], [8.343, 3.805, 10.596], [10.583, 2.456, 1.532], [3.204, 2.416, 9.891], [7.877, 3.174, 2.879], [5.395, 6.58, 10.518], [1.013, 10.02, 9.022], [7.934, 5.972, 1.981], [9.181, 5.354, 4.723], [6.577, 0.546, 3.768], [9.786, 0.732, 3.131], [8.108, 7.093, 9.504], [9.906, 2.496, 6.383], [3.841, 0.004, 9.777], [2.743, 5.466, 8.745], [5.663, 0.186, 6.661], [2.694, 0.239, 6.499], [0.508, 0.9, 4.994], [6.175, 10.579, 1.184], [3.041, 2.52, 1.597], [5.44, 6.782, 7.55], [0.718, 5.822, 3.987], [7.996, 7.132, 6.1], [6.642, 9.359, 9.278], [7.826, 1.454, 8.17], [7.9, 8.648, 3.496], [5.366, 8.57, 5.003]]}}, "structure_relaxed_by_dft": {"cubic_cell_side_angstrom": 10.669, "positions_angstrom": {"C": [[7.918, 10.458, 1.405], [8.801, 8.633, 5.243], [5.347, 5.115, 6.771], [7.443, 3.334, 8.995], [1.206, 10.021, 7.183], [2.756, 0.929, 4.683], [3.918, 9.462, 8.222], [4.299, 9.848, 6.85], [10.197, 6.12, 0.606], [0.195, 10.054, 6.15], [6.531, 4.284, 6.746], [1.849, 6.532, 10.114], [8.148, 10.426, 2.938], [1.437, 3.422, 2.077], [8.729, 5.757, 0.226], [3.537, 6.969, 7.793], [9.796, 9.306, 5.751], [10.064, 6.304, 7.601], [3.477, 8.224, 8.594], [4.91, 4.79, 10.276], [3.954, 4.08, 4.943], [2.259, 9.853, 10.443], [4.285, 5.121, 5.873], [8.903, 6.807, 7.828], [1.624, 4.457, 2.949], [7.072, 4.024, 7.944], [0.654, 6.256, 10.586], [6.268, 7.37, 9.138], [3.899, 4.205, 9.58]], "N": [[8.203, 8.796, 9.93], [8.169, 4.843, 3.327], [1.642, 4.463, 7.845], [5.264, 0.346, 2.597], [10.254, 0.013, 9.741], [0.361, 0.787, 1.789], [0.029, 2.252, 7.943], [6.238, 7.67, 6.298], [1.511, 6.027, 5.535], [10.014, 4.181, 5.884], [4.363, 7.684, 0.735], [6.82, 0.025, 8.06], [2.523, 9.53, 2.574], [8.662, 7.44, 2.532], [6.063, 8.127, 3.507], [5.379, 1.877, 6.259], [6.165, 10.252, 5.114], [7.178, 3.443, 1.266], [8.206, 1.984, 6.546], [9.381, 2.396, 2.732], [0.968, 7.3, 3.117], [5.486, 10.223, 10.386], [10.54, 8.985, 1.175], [2.739, 1.909, 6.993], [4.291, 3.706, 2.134], [3.666, 6.472, 2.979], [6.168, 6.031, 1.547], [6.95, 2.292, 4.029], [9.743, 2.746, 10.659], [3.429, 8.085, 4.946]], "Si": [[2.592, 7.933, 3.396], [5.628, 4.225, 1.197], [1.708, 2.722, 8.095], [0.548, 5.202, 6.722], [3.762, 2.393, 5.634], [6.793, 2.717, 5.724], [3.115, 6.656, 5.951], [9.238, 9.775, 0.262], [10.341, 7.49, 1.962], [3.447, 4.742, 3.31], [2.944, 8.069, 10.371], [3.42, 0.413, 2.963], [5.086, 7.209, 2.369], [1.278, 10.029, 1.364], [9.791, 1.624, 9.284], [8.335, 3.816, 10.569], [10.598, 2.468, 1.506], [3.214, 2.388, 9.893], [7.893, 3.185, 2.876], [5.385, 6.589, 10.547], [1.011, 10.019, 8.995], [7.923, 5.974, 1.976], [9.168, 5.378, 4.737], [6.608, 0.563, 3.775], [9.797, 0.741, 3.12], [8.091, 7.093, 9.512], [9.9, 2.477, 6.372], [3.885, 10.667, 9.704], [2.743, 5.461, 8.766], [5.732, 0.236, 6.669], [2.776, 0.168, 6.45], [0.559, 0.913, 4.958], [6.174, 10.608, 1.192], [3.057, 2.509, 1.605], [5.425, 6.758, 7.568], [0.704, 5.791, 3.977], [7.942, 7.181, 6.126], [6.633, 9.351, 9.281], [7.779, 1.518, 8.213], [7.826, 8.637, 3.493], [5.199, 8.723, 5.265]]}}, "run_times": ["melt and quenches on learned NEPs in LAMMPS, and an anneal on PET-MAD-S 1.6, 6 runs (100 atoms): 2,504 to 2,567 s each on 4 vCPUs (Intel Xeon).", "r²SCAN+rVV10 relaxation in VASP, 6 runs (100 atoms): 392 to 2,098 s each on 16 vCPUs (AMD EPYC, Intel Xeon).", "r²SCAN response to a field in VASP, with no result, 3 runs: 55 to 81 s each on 16 vCPUs (AMD EPYC, Intel Xeon).", "r²SCAN+rVV10 elastic constants in VASP, 6 runs (100 atoms): 681 to 1,003 s each on 16 vCPUs (AMD EPYC, Intel Xeon).", "HSE06 levels in VASP, 4 runs (100 atoms): 83 to 615 s each on 16 vCPUs (Intel Xeon).", "r²SCAN optical spectrum in VASP, 4 runs (100 atoms): 506 to 806 s each on 16 vCPUs (AMD EPYC, Intel Xeon).", "r²SCAN response to a field in VASP (100 atoms): 2,026 s on 16 vCPUs (AMD EPYC).", "r²SCAN+rVV10 force constants in VASP (100 atoms): 851 s on 16 vCPUs (AMD EPYC)."]}